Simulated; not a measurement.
{"case": "Br as an interstitial at the interface of Si on Si₀.₇₅Ge₀.₂₅(001)", "method": "The results below are calculated by density functional theory, and not measured. Each follows the name of its functional. The learned potential PET-MAD relaxed 200 starting structures. From its lowest, the roomiest holes and displacements of the best, r²SCAN in our DFT code (PAW, 500 eV, Gaussian smearing of 0.1 eV) relaxed 45 to 0.02 eV/Å on a shifted 3×3 k-mesh, and gave the listed sites' values on 7×7. The cell keeps the clean superlattice's size. HSE06, also in our DFT code, ran on the whole cell at r²SCAN's structures. Its value is its difference from r²SCAN on 3×3, added to r²SCAN's. Taking that on 2×2 instead moves the energies and shifts that are given by up to 0.01 eV. Band edges are the bulk crystal's in the same functional, placed in the cell by the potential at its atoms. For the lower density, only each region's lowest site, and any undistorted rival of a distorted one, were relaxed again by r²SCAN in a wider cell, with spin where they had it and values on 4×4. The meshes leave a change of under about 0.03 eV between the densities unresolved. A site has spin only where a moment is given. Nothing has spin–orbit coupling.", "check_against_measurements": "Eight partition energies, of B, P and As between Si or Ge and SiGe and of Be and Zn at junctions on GaAs and InP, were compared with values worked out from measured concentrations, after scaling to the measured alloy where that differed. r²SCAN had the preferred side right in all eight and missed them by 0.05 eV (root mean square), and HSE06 by 0.07 eV, against 0.12 eV for guessing no preference. Arsenic was tested only against Ge, and the values on Si are means over two ordered alloys, of which that with 25% Ge gave P no preference. No measurement tested the segregation energies to the interface itself, the shifts, the offsets, any interstitial, any other dopant or host, or any other sort of junction.", "numerical_checks": "In 13 cases at such junctions, r²SCAN single points in VASP came within 0.02 eV of our DFT code's for one segregation energy each and any shift, and a finer k-mesh moved those by up to 0.02 eV. A longer search found no lower site for that energy. In eight more, with Li, Na, Cu, Br, Tl, Pb, Sc and Cd, r²SCAN in VASP came within 0.03 eV.", "limits": "This is one ordered interface at 0 K, with one dopant atom in each cell. It has no steps, dislocations, vacancies, clusters or second phases, which can dominate a real sample, and nothing tests whether so much of the dopant would dissolve.", "interface": "Calculated figures here are r²SCAN's, unless another method is named. The cell is a coherent (001) superlattice of 27 Å of Si₀.₇₅Ge₀.₂₅ and 27 Å of Si, in the diamond structure, at r²SCAN's lattice constant of Si₀.₇₅Ge₀.₂₅ (a = 5.495 Å). The Si is stretched by 0.9% in the plane. The Si₀.₇₅Ge₀.₂₅ is an ordered stand-in for the random alloy, in which every atom has one Ge and three Si neighbours. Its planes come in pairs, alternately of pure Si and half Ge, and it ends at both faces in one plane of pure Si. The atoms and the period were relaxed in r²SCAN from the ideal lattice's sites. No intermixed or stepped interface was tried, and there are no dislocations.", "definitions": "The segregation energy is that of the cell with Br on the lowest site found at the interface, less that with it on the lowest found in one side's interior, both as an interstitial. It is negative where the dopant prefers the interface, which reaches from about 2.8 Å under the boundary to 2.7 Å over it. The boundary is the height at which Si₀.₇₅Ge₀.₂₅, below, meets Si. The energies in sites count from that lowest site at the interface. Every cell is neutral and has one dopant, so in an interior too the dopants form a sheet. Its carriers can pass to the other side, 1 to 2 nm away, so that reference isn't a bulk crystal's at a set Fermi level. The shift is the rise that the dopant gives to the bands of Si against those of Si₀.₇₅Ge₀.₂₅, from the electrostatic potential at each side's deep atoms, followed along its slope to the boundary. Only one of the cell's two interfaces is doped. An offset is the edge of Si less that of Si₀.₇₅Ge₀.₂₅. Br was also tried in place of Ge or Si, with DFT only where the potential put that near the lowest. Sites that replace different atoms are compared at the chemical potentials that the crystals Si₃Ge and Si set.", "warnings": ["The alloy is one ordered arrangement. In r²SCAN two such alloys on Si departed from a steady trend with Ge by about 0.1 eV in the conduction offset and 0.06 eV in donors' energies, so smaller values needn't have a random alloy's sign.", "Some of these results are doubtful; see the notes after them."], "dopant_density_in_1e14_per_cm2": 1.66, "segregation_energy_eV": {"from the interior of Si₀.₇₅Ge₀.₂₅": {"r2SCAN": 0.0, "HSE06": 0.0}, "from the interior of Si": {"r2SCAN": -0.04, "HSE06": -0.04}}, "band_offset_shift_eV": {"r2SCAN": null, "HSE06": null}, "lowest_site_at_the_interface": {"relaxed_in": "r2SCAN", "place": "the interface", "sort": "as an interstitial", "height_over_the_boundary_A": 0.6, "neighbours": "3 Si at 2.31 to 2.76 Å", "largest_move_of_another_atom_A": 0.9}, "partition_energy_eV": {"inside Si less inside Si₀.₇₅Ge₀.₂₅": {"r2SCAN": 0.04, "HSE06": 0.04}}, "band_offsets_eV": {"r2SCAN": {"clean": {"valence": -0.06, "conduction": -0.06}}, "HSE06": {"clean": {"valence": -0.09, "conduction": -0.06}}}, "at_a_lower_density_in_r2SCAN": {"dopant_density_in_1e14_per_cm2": 0.83, "segregation_energy_eV": {"from the interior of Si₀.₇₅Ge₀.₂₅": -0.02, "from the interior of Si": -0.07}, "band_offset_shift_eV": null, "neighbours_at_the_interface": "2 Si at 2.30 to 2.32 Å"}, "sites": [{"relaxed_in": "r2SCAN", "place": "the interior of Si₀.₇₅Ge₀.₂₅", "sort": "as an interstitial", "height_over_the_boundary_A": -13.1, "neighbours": "2 Si at 2.32 Å and 1 Ge at 2.77 Å", "largest_move_of_another_atom_A": 0.9, "counts_as_the_interface": false, "energy_eV": {"r2SCAN": 0.0, "HSE06": 0.0}}, {"relaxed_in": "r2SCAN", "place": "the interface", "sort": "as an interstitial", "height_over_the_boundary_A": -2.1, "neighbours": "2 Si at 2.32 to 2.33 Å and 1 Ge at 2.78 Å", "largest_move_of_another_atom_A": 0.9, "counts_as_the_interface": true, "energy_eV": {"r2SCAN": 0.01, "HSE06": 0.01}, "band_offset_shift_eV": {"r2SCAN": null, "HSE06": null}}, {"relaxed_in": "r2SCAN", "place": "the interface", "sort": "as an interstitial", "height_over_the_boundary_A": -0.7, "neighbours": "3 Si at 2.31 to 2.77 Å", "largest_move_of_another_atom_A": 0.9, "counts_as_the_interface": true, "energy_eV": {"r2SCAN": 0.03}, "band_offset_shift_eV": {"r2SCAN": null}}, {"relaxed_in": "r2SCAN", "place": "the interface", "sort": "as an interstitial", "height_over_the_boundary_A": 0.6, "neighbours": "3 Si at 2.31 to 2.76 Å", "largest_move_of_another_atom_A": 0.9, "counts_as_the_interface": true, "energy_eV": {"r2SCAN": 0.0, "HSE06": 0.0}, "band_offset_shift_eV": {"r2SCAN": null, "HSE06": null}}, {"relaxed_in": "r2SCAN", "place": "the interface", "sort": "as an interstitial", "height_over_the_boundary_A": 2.0, "neighbours": "3 Si at 2.31 to 2.75 Å", "largest_move_of_another_atom_A": 0.9, "counts_as_the_interface": true, "energy_eV": {"r2SCAN": 0.06}, "band_offset_shift_eV": {"r2SCAN": null}}, {"relaxed_in": "r2SCAN", "place": "the interior of Si", "sort": "as an interstitial", "height_over_the_boundary_A": 12.9, "neighbours": "3 Si at 2.31 to 2.75 Å", "largest_move_of_another_atom_A": 0.9, "counts_as_the_interface": false, "energy_eV": {"r2SCAN": 0.04, "HSE06": 0.04}}, {"relaxed_in": "r2SCAN", "place": "the interior of Si", "sort": "as an interstitial", "height_over_the_boundary_A": 14.9, "neighbours": "2 Si at 2.31 Å", "largest_move_of_another_atom_A": 0.8, "counts_as_the_interface": false, "energy_eV": {"r2SCAN": 0.17}}], "change_in_an_electrons_potential_energy": {"about": "In r²SCAN, with the dopant on that lowest site: the median over the other atoms in slices of 4 Å, against the deep atoms of Si₀.₇₅Ge₀.₂₅.", "height_over_the_boundary_A": [-25, -22, -19, -14, -10, -6, -2, 2, 6, 10, 14, 18, 22, 26], "eV": [0.03, 0.02, 0.01, 0.0, -0.01, -0.05, -0.12, -0.21, -0.08, 0.0, 0.03, 0.04, 0.04, 0.03]}, "why_null": ["For r²SCAN's shift, HSE06's shift, the lower density's shift and a shift in sites: the doped cell has a partly filled band or bent bands, so that the shift depends on where it's read."], "structures": {"about": "Cartesian positions in Å, both relaxed in r²SCAN. The doped one has the lowest site at the interface, and began from PET-MAD's relaxed structure. Atoms count from 1.", "cell": [[7.7711, 0.0, 0.0], [0.0, 7.7711, 0.0], [0.0, 0.0, 54.504]], "boundary_z": 27.49, "clean": ["Si 3.889 1.916 0.688", "Si 0.004 5.802 0.689", "Si 3.889 5.855 0.688", "Si 0.003 1.969 0.688", "Ge -0.028 0.000 2.053", "Ge 3.858 3.886 2.053", "Si 3.914 0.000 2.068", "Si 0.029 3.886 2.067", "Ge 1.962 0.000 3.456", "Ge 5.848 3.885 3.457", "Si 5.813 0.000 3.469", "Si 1.928 3.885 3.469", "Si 1.944 1.959 4.836", "Si 5.830 5.844 4.836", "Si 1.944 5.811 4.836", "Si 5.830 1.926 4.836", "Si 3.887 1.922 6.182", "Si 0.001 5.807 6.182", "Si 3.887 5.848 6.182", "Si 0.001 1.963 6.182", "Ge -0.022 -0.001 7.554", "Ge 3.863 3.885 7.553", "Si 3.906 0.000 7.556", "Si 0.021 3.885 7.557", "Ge 1.964 0.000 8.957", "Ge 5.849 3.885 8.956", "Si 5.809 -0.001 8.958", "Si 1.924 3.885 8.958", "Si 1.942 1.961 10.330", "Si 5.828 5.847 10.330", "Si 1.942 5.809 10.330", "Si 5.828 1.923 10.330", "Si 3.885 1.923 11.676", "Si -0.001 5.808 11.676", "Si 3.885 5.848 11.676", "Si -0.001 1.962 11.676", "Ge -0.023 -0.001 13.049", "Ge 3.862 3.885 13.049", "Si 3.903 0.000 13.050", "Si 0.018 3.885 13.050", "Ge 1.962 0.001 14.452", "Ge 5.848 3.886 14.452", "Si 5.807 0.000 14.451", "Si 1.921 3.886 14.451", "Si 1.941 1.963 15.825", "Si 5.825 5.848 15.825", "Si 1.940 5.809 15.825", "Si 5.826 1.924 15.824", "Si 3.883 1.924 17.171", "Si -0.003 5.810 17.170", "Si 3.883 5.848 17.171", "Si -0.003 1.963 17.170", "Ge -0.023 0.000 18.544", "Ge 3.862 3.886 18.544", "Si 3.902 0.001 18.543", "Si 0.016 3.886 18.543", "Ge 1.963 0.001 19.948", "Ge 5.847 3.886 19.947", "Si 5.805 0.001 19.944", "Si 1.919 3.886 19.944", "Si 1.940 1.965 21.319", "Si 5.826 5.849 21.319", "Si 1.940 5.808 21.319", "Si 5.825 1.923 21.319", "Si 3.882 1.927 22.665", "Si -0.003 5.813 22.665", "Si 3.882 5.846 22.665", "Si -0.003 1.960 22.665", "Ge -0.020 0.001 24.044", "Ge 3.865 3.887 24.044", "Si 3.900 0.001 24.032", "Si 0.014 3.886 24.032", "Ge 1.969 0.000 25.447", "Ge 5.855 3.885 25.448", "Si 5.799 0.000 25.433", "Si 1.913 3.886 25.433", "Si 1.939 1.969 26.813", "Si 5.825 5.856 26.812", "Si 1.939 5.802 26.813", "Si 5.825 1.916 26.813", "Si 3.882 1.950 28.161", "Si -0.003 5.835 28.162", "Si 3.882 5.821 28.161", "Si -0.003 1.936 28.161", "Si 0.005 0.000 29.520", "Si 3.891 3.885 29.520", "Si 3.876 0.000 29.507", "Si -0.009 3.886 29.508", "Si 1.943 0.000 30.871", "Si 5.829 3.885 30.871", "Si 5.824 0.000 30.859", "Si 1.938 3.885 30.859", "Si 1.941 1.946 32.217", "Si 5.827 5.831 32.217", "Si 1.941 5.825 32.217", "Si 5.827 1.940 32.217", "Si 3.884 1.944 33.569", "Si -0.001 5.829 33.568", "Si 3.884 5.827 33.568", "Si -0.002 1.942 33.569", "Si 0.000 0.000 34.921", "Si 3.885 3.886 34.921", "Si 3.883 0.000 34.919", "Si -0.002 3.886 34.919", "Si 1.942 0.000 36.273", "Si 5.828 3.885 36.273", "Si 5.827 0.000 36.271", "Si 1.941 3.885 36.271", "Si 1.942 1.943 37.624", "Si 5.827 5.829 37.623", "Si 1.942 5.828 37.623", "Si 5.827 1.942 37.623", "Si 3.885 1.943 38.975", "Si -0.001 5.828 38.975", "Si 3.885 5.828 38.975", "Si -0.001 1.943 38.975", "Si 0.000 0.000 40.326", "Si 3.885 3.885 40.327", "Si 3.885 0.000 40.327", "Si -0.001 3.886 40.327", "Si 1.942 0.000 41.678", "Si 5.828 3.886 41.678", "Si 5.828 0.000 41.678", "Si 1.943 3.886 41.678", "Si 1.943 1.943 43.030", "Si 5.828 5.828 43.030", "Si 1.943 5.829 43.030", "Si 5.828 1.943 43.030", "Si 3.886 1.943 44.381", "Si 0.000 5.828 44.381", "Si 3.886 5.829 44.381", "Si 0.000 1.943 44.382", "Si 0.000 0.000 45.732", "Si 3.886 3.886 45.732", "Si 3.886 0.000 45.734", "Si 0.001 3.886 45.734", "Si 1.942 0.001 47.084", "Si 5.828 3.886 47.084", "Si 5.830 0.001 47.085", "Si 1.945 3.886 47.086", "Si 1.944 1.942 48.437", "Si 5.829 5.828 48.436", "Si 1.944 5.830 48.436", "Si 5.829 1.944 48.436", "Si 3.887 1.941 49.788", "Si 0.001 5.826 49.788", "Si 3.887 5.831 49.788", "Si 0.001 1.946 49.788", "Si -0.001 0.001 51.133", "Si 3.885 3.886 51.133", "Si 3.890 0.000 51.146", "Si 0.004 3.886 51.146", "Si 1.938 0.000 52.485", "Si 5.823 3.886 52.485", "Si 5.837 0.000 52.498", "Si 1.952 3.886 52.497", "Si 1.946 1.936 53.843", "Si 5.832 5.821 53.844", "Si 1.946 5.836 53.843", "Si 5.831 1.950 53.844"], "doped": ["Si 3.880 1.914 0.716", "Si -0.005 5.800 0.716", "Si 3.880 5.853 0.716", "Si -0.005 1.967 0.716", "Ge -0.036 0.000 2.074", "Ge 3.849 3.886 2.074", "Si 3.905 0.001 2.089", "Si 0.020 3.886 2.089", "Ge 1.953 0.009 3.471", "Ge 5.839 3.895 3.471", "Si 5.805 0.009 3.484", "Si 1.919 3.895 3.483", "Si 1.935 1.971 4.843", "Si 5.821 5.856 4.844", "Si 1.935 5.823 4.844", "Si 5.821 1.938 4.843", "Si 3.878 1.941 6.182", "Si -0.008 5.826 6.184", "Si 3.877 5.867 6.183", "Si -0.008 1.982 6.183", "Ge -0.031 0.021 7.548", "Ge 3.854 3.906 7.548", "Si 3.897 0.022 7.549", "Si 0.012 3.907 7.552", "Ge 1.955 0.031 8.943", "Ge 5.839 3.915 8.945", "Si 5.799 0.030 8.944", "Si 1.915 3.915 8.947", "Si 1.934 1.993 10.313", "Si 5.817 5.881 10.310", "Si 1.934 5.843 10.310", "Si 5.818 1.955 10.312", "Si 3.876 1.962 11.654", "Si -0.010 5.851 11.647", "Si 3.876 5.888 11.652", "Si -0.010 2.000 11.651", "Ge -0.033 0.040 13.018", "Ge 3.854 3.928 13.017", "Si 3.894 0.041 13.023", "Si 0.009 3.930 13.011", "Ge 1.951 0.049 14.417", "Ge 5.843 3.939 14.409", "Si 5.799 0.049 14.417", "Si 1.909 3.938 14.408", "Si 1.925 2.020 15.774", "Si 5.819 5.896 15.784", "Si 1.928 5.858 15.782", "Si 5.821 1.982 15.776", "Si 3.872 1.995 17.102", "Si -0.011 5.865 17.130", "Si 3.873 5.901 17.118", "Si -0.012 2.025 17.124", "Ge -0.032 0.065 18.489", "Ge 3.849 3.942 18.493", "Si 3.892 0.074 18.454", "Si 0.006 3.944 18.504", "Ge 1.972 0.082 19.864", "Ge 5.830 3.950 19.899", "Si 5.777 0.082 19.858", "Si 1.913 3.950 19.901", "Si 1.938 2.018 21.267", "Si 5.787 5.943 21.225", "Si 1.950 5.904 21.232", "Si 5.803 1.978 21.261", "Si 3.873 1.984 22.631", "Si -0.020 5.958 22.508", "Si 3.872 5.930 22.610", "Si -0.018 2.009 22.590", "Ge -0.050 0.058 24.011", "Ge 3.862 3.965 23.983", "Si 3.886 0.061 24.017", "Si 0.007 4.028 23.794", "Ge 1.940 0.053 25.432", "Ge 5.942 4.035 25.270", "Si 5.782 0.060 25.443", "Si 1.819 4.033 25.246", "Si 1.801 2.167 26.624", "Si 5.825 5.852 26.820", "Si 1.923 5.791 26.804", "Si 5.935 2.111 26.647", "Si 3.875 2.710 27.682", "Si -0.005 5.811 28.180", "Si 3.881 5.402 28.165", "Si -0.005 1.967 28.157", "Si 0.022 -0.020 29.530", "Si 3.876 3.659 29.742", "Si 3.899 -0.777 30.094", "Si -0.013 3.864 29.556", "Si 1.855 -0.116 31.044", "Si 5.867 3.803 30.978", "Si 5.939 -0.098 31.020", "Si 1.884 3.801 30.977", "Si 1.915 1.857 32.335", "Si 5.871 5.726 32.365", "Si 1.883 5.713 32.379", "Si 5.852 1.860 32.333", "Si 3.883 1.870 33.660", "Si -0.011 5.699 33.769", "Si 3.880 5.756 33.661", "Si -0.004 1.853 33.713", "Si -0.007 -0.089 35.057", "Si 3.884 3.811 35.018", "Si 3.880 -0.072 35.019", "Si -0.006 3.770 35.095", "Si 1.946 -0.070 36.384", "Si 5.807 3.804 36.399", "Si 5.813 -0.070 36.385", "Si 1.956 3.807 36.395", "Si 1.949 1.868 37.739", "Si 5.816 5.759 37.731", "Si 1.946 5.759 37.730", "Si 5.811 1.866 37.741", "Si 3.879 1.873 39.095", "Si -0.005 5.767 39.070", "Si 3.880 5.767 39.085", "Si -0.005 1.880 39.073", "Si -0.005 -0.061 40.420", "Si 3.880 3.825 40.428", "Si 3.880 -0.065 40.436", "Si -0.005 3.827 40.419", "Si 1.933 -0.054 41.772", "Si 5.825 3.834 41.769", "Si 5.827 -0.054 41.772", "Si 1.935 3.834 41.769", "Si 1.935 1.893 43.115", "Si 5.825 5.777 43.117", "Si 1.935 5.777 43.117", "Si 5.825 1.893 43.115", "Si 3.880 1.900 44.458", "Si -0.006 5.784 44.464", "Si 3.880 5.786 44.460", "Si -0.006 1.901 44.462", "Si -0.006 -0.040 45.806", "Si 3.879 3.845 45.804", "Si 3.880 -0.040 45.805", "Si -0.006 3.845 45.809", "Si 1.936 -0.032 47.150", "Si 5.821 3.853 47.151", "Si 5.823 -0.032 47.152", "Si 1.939 3.853 47.153", "Si 1.937 1.912 48.497", "Si 5.822 5.798 48.496", "Si 1.937 5.800 48.496", "Si 5.822 1.914 48.497", "Si 3.880 1.918 49.842", "Si -0.006 5.804 49.841", "Si 3.880 5.809 49.842", "Si -0.006 1.923 49.841", "Si -0.009 -0.020 51.180", "Si 3.877 3.866 51.181", "Si 3.882 -0.020 51.193", "Si -0.003 3.866 51.193", "Si 1.930 -0.012 52.526", "Si 5.815 3.874 52.526", "Si 5.830 -0.012 52.538", "Si 1.944 3.874 52.538", "Si 1.937 1.926 53.878", "Si 5.823 5.812 53.878", "Si 1.937 5.826 53.878", "Si 5.823 1.941 53.878", "Br 3.760 0.392 28.110"]}, "notes_on_the_results": {"warnings": ["A form of the main sites' sort that r²SCAN puts up to 0.4 eV lower was set aside, in which an atom beside Br bonds to one beside its copy in the next cell. Where such forms were tried in a wider cell of bulk-like Si, they didn't survive.", "The cell is so narrow that on a main site, in r²SCAN, Br presses one of its neighbours to 2.73 Å from one of its copy's, against 3.87 Å in the clean cell. So the results may be far from a lone dopant's."]}, "run_times": ["r²SCAN relaxation in our DFT code, 57 runs (160 to 321 atoms): 93 to 1,270 s each on 16 vCPUs (AMD EPYC, Intel Xeon).", "search of the dopant's sites with the learned potential PET-MAD (160 atoms): 551 s on 16 vCPUs (AMD EPYC).", "r²SCAN single point in our DFT code, 25 runs (2 to 161 atoms): 8 to 431 s each on 16 vCPUs (AMD EPYC, Intel Xeon).", "HSE06 single point in our DFT code, 5 runs (160 to 161 atoms): 128 to 176 s each on 32 vCPUs (AMD EPYC).", "HSE06 single point in our DFT code, 5 runs (160 to 161 atoms): 83 to 127 s each on 16 vCPUs (AMD EPYC).", "r²SCAN single point in our DFT code, 4 runs (320 to 321 atoms): 146 to 306 s each on 32 vCPUs (AMD EPYC).", "r²SCAN band edges of a bulk crystal in our DFT code, 4 runs (2 to 8 atoms): 5 to 10 s each on 16 vCPUs (AMD EPYC).", "HSE06 band edges of a bulk crystal in our DFT code, 2 runs (2 to 8 atoms): 11 to 12 s each on 16 vCPUs (AMD EPYC)."]}